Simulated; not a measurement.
{"formula": "Zr2NbPt", "space_group": "Ama2", "property": "relaxed structure and formation energy", "method": {"name": "r²SCAN", "program": "dft", "known_error": "On alloys and other crystals with few anions or none in our tests, it missed measured formation enthalpies by 0.05 eV per atom and volumes by 1.5% on average. Its competing phases and elements may have used any of our builds. Put on one zero, their energies agreed within 0.13 meV per atom in nine of ten, but about one magnetic run in fifty ended in another state."}, "notes": ["A learned potential took the relaxation's first steps, and DFT finished it. No distortion of lower symmetry was looked for, except any that an order of spins or orbitals brings, so the crystal may be unstable against one.", "The values with spin–orbit coupling rest on a further run, with no atom moved. All the others leave it out.", "The hull is built from a list of measured and predicted phases of these elements, in the same method. Most of those were relaxed by a learned potential and then loosely by DFT, which in a few left the potential's cell as it was.", "In our tests the cohesive energies of 22 transition metals missed by 0.4 eV per atom on average, and a compound carries its elements' errors in proportion.", "The states at the Fermi level are averaged over about 0.1 eV.", "A label such as Zr1 counts that element's sites, in the structure's order.", "The formation energy is relative to ω-Zr (lower in r²SCAN than its usual form), bcc Nb and fcc Pt.", "Our list of phases has no other structure of this formula, so none was compared."], "values": {"formation_energy_eV_per_atom": -0.559, "energy_above_hull_meV_per_atom": 60, "cohesive_energy_eV_per_atom": 6.43, "band_gap_eV": 0.0, "states_at_fermi_level_per_eV_per_atom": 0.74, "unenhanced_sommerfeld_coefficient_mJ_per_K2_per_mol_of_atoms": 1.76, "density_g_per_cm3": 10.23, "volume_Å3_per_atom": 19.1, "magnetic_order": "none", "formation_energy_with_spin_orbit_eV_per_atom": -0.565, "band_gap_with_spin_orbit_eV": 0.0, "states_at_fermi_level_with_spin_orbit_per_eV_per_atom": 0.75, "dimensions_of_bonding": 3, "is_polar": true, "nearest_neighbours_Å": {"Zr–Nb": 2.65, "Zr–Zr": 2.69, "Nb–Pt": 2.96}, "neighbours": {"Zr1": "6 Zr (2 at 2.69, 2 at 3.26 and 2 at 3.30 Å), 4 Pt (2 at 2.97 and 2 at 3.00 Å) and 4 Nb (2 at 3.24 and 2 at 3.30 Å)", "Zr2": "4 Nb (1 at 2.65, 1 at 2.68 and 2 at 3.28 Å), 4 Pt (1 at 2.97, 1 at 2.99 and 2 at 3.00 Å) and 6 Zr (2 at 3.26, 2 at 3.29 and 2 at 3.30 Å)", "Nb": "8 Zr (2 at 2.65 to 2.68 and 6 at 3.24 to 3.30 Å), 4 Pt (1 at 2.96, 1 at 2.99 and 2 at 3.00 Å) and 2 Nb at 3.26 Å", "Pt": "4 Nb (1 at 2.96, 1 at 2.99 and 2 at 3.00 Å) and 8 Zr (3 at 2.97, 1 at 2.99 and 4 at 3.00 Å) [icosahedron]"}, "lowest_mixture_of_other_formulas": [{"formula": "Zr2Pt", "space_group": "I4/mcm", "share_of_atoms": 0.75, "formation_energy_eV_per_atom": -0.825, "structure_is_by_analogy": true}, {"formula": "Nb", "share_of_atoms": 0.25}], "energy_above_that_mixture_meV_per_atom": 60}, "structure": {"cell": {"a": 5.373, "b": 7.546, "c": 7.536}, "sites": [["Zr", "4a", 0, 0, 0], ["Zr", "4b", 0.25, 0.1253, 0.3795], ["Nb", "4b", 0.25, 0.3776, 0.1284], ["Pt", "4b", 0.25, 0.2501, 0.7527]], "relaxed_in": "r²SCAN", "before_relaxation": {"source": "a calculated one from the Open Quantum Materials Database", "space_group": "Ama2", "cell": {"a": 5.369, "b": 7.574, "c": 7.564}, "sites": [["Zr", "4a", 0, 0, 0], ["Zr", "4b", 0.25, 0.1252, 0.3789], ["Nb", "4b", 0.25, 0.3767, 0.1278], ["Pt", "4b", 0.25, 0.2491, 0.752]]}}, "notes_on_the_results": {"notes": ["No lower state came from starting with parallel or opposed spins."]}, "run_times": {"relaxation_and_ground_state": ["The learned potential PET-MAD, first guess at the structure, which DFT may not use (8 atoms): 10 s on 4 vCPUs (Intel Xeon).", "r²SCAN single point, 9 runs (8 atoms): from 17 s (256 k-points, light settings) to 50 s (600 k-points) on 4 vCPUs (Intel Xeon), summing to 4.5 min.", "r²SCAN single point, 4 runs (16 atoms, spin-polarised, light settings): from 12 s (120 k-points) to 54 s (128 k-points) on 16 vCPUs, summing to 2.1 min.", "r²SCAN relaxation (8 atoms, 250 k-points, 5 steps): 10 s on 16 vCPUs (Intel Xeon).", "r²SCAN single point with band energies (8 atoms, 288 k-points, bands at 247 k-points): 27 s on 16 vCPUs (Intel Xeon).", "r²SCAN single point with density of states (8 atoms, 128 k-points, 1,024-point k-mesh for the density of states): 47 s on 4 vCPUs (Intel Xeon).", "r²SCAN+SOC single point with density of states (8 atoms, 128 k-points, 1,024-point k-mesh for the density of states): 41 s on 16 vCPUs (Intel Xeon).", "Together these used 76 vCPU-minutes."]}}